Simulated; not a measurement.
{"formula": "NaYAs2O7", "space_group": "C2", "property": "band gap", "method": {"name": "HSE06, without phonons or spin–orbit coupling, but for the values that name the coupling", "program": "dft", "known_error": "In our tests on crystals other than halides to which it gave 4 to 6 eV, HSE06 missed 14 measured band gaps by 0.4 eV on average, nearly always too narrow, and 28 edges of absorption by as much, either way."}, "notes": ["Coordinates of k are in the reciprocal axes of the conventional cell."], "values": {"band_gap_eV": 5.79, "gap_type": "indirect", "valence_top_at": "zone-boundary point k = (0, 0, 0.5)", "conduction_bottom_at": "Γ", "least_direct_gap_eV": 5.88, "least_direct_gap_at": "Γ", "band_gap_with_spin_orbit_eV": 5.79}, "structure": {"cell": {"a": 7.121, "b": 9.165, "c": 4.966, "beta": 102.15}, "sites": [["Na", "2a", 0, 0, 0], ["Y", "2a", 0, 0.6153, 0], ["As", "4c", 0.2125, 0.2879, 0.4149], ["O", "2b", 0, 0.2235, 0.5], ["O", "4c", 0.1287, 0.7994, 0.2869], ["O", "4c", 0.179, 0.4473, 0.2518], ["O", "4c", 0.2466, 0.6521, 0.79]], "relaxed_in": "r²SCAN", "starting_structure": "a calculated one from the Open Quantum Materials Database"}, "ground_state": {"method": "r²SCAN", "program": "dft", "energy_above_hull_meV_per_atom": 18, "band_gap_eV": 4.56, "magnetic_order": "none"}, "notes_on_the_results": {"notes": ["Spin–orbit coupling doesn't change the gap in r²SCAN on this structure, and so is taken not to change HSE06's."]}, "run_times": {"this_property": ["HSE06 single point with band energies (11 atoms, 36 k-points, bands at 4 k-points): 9 s on 16 vCPUs (AMD EPYC).", "r²SCAN+SOC single point with band energies (11 atoms, 60 k-points, with a search for the band edges over many further k-points): 29 s on 16 vCPUs (Intel Xeon).", "Together these used 10 vCPU-minutes.", "Of these, the runs added for a study of the band edges with spin–orbit coupling (methods run: r²SCAN+SOC) used 7.7 vCPU-minutes.", "A calculation may also rest on runs that weren't added for it."]}}